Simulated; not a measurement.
{"formula": "MnPS3", "space_group": "C2/m", "property": "band gap", "method": {"name": "HSE06, without phonons or spin–orbit coupling", "program": "dft", "known_error": "In our tests on eight chalcogenides of divalent manganese, HSE06 missed the measured gap by 0.3 eV on average, and was about 1 eV too narrow in the one oxide."}, "notes": ["HSE06's band edges were sought on its k-mesh, at points where the ground state's bands lie at or near their edges, and where its own levels pointed to a narrower gap. So a place that symmetry doesn't fix is usually taken from those bands, and is only rough.", "Excitations within a partly filled d shell can absorb light far below this gap.", "Coordinates of k are in the reciprocal axes of the conventional cell.", "The remaining notes are on the crystal's structure and ground state.", "r²SCAN+rVV10 can choose the wrong magnetic order, or give one to a crystal that really has none."], "structure": {"cell": {"a": 6.03, "b": 10.449, "c": 6.781, "beta": 107.02}, "sites": [["Mn", "4g", 0, 0.1673, 0], ["P", "4i", 0.4438, 0, 0.8305], ["S", "4i", 0.2558, 0, 0.248], ["S", "8j", 0.2449, 0.3373, 0.2497]], "relaxed_in": "r²SCAN+rVV10", "starting_structure": "a calculated one from the Materials Project"}, "values": {"band_gap_eV": 2.94, "gap_type": "indirect", "valence_top_at": "near k = (0.4, 1, −0.31)", "conduction_bottom_at": "near k = (0.65, 0, −0.39)", "least_direct_gap_eV": 3.0, "least_direct_gap_at": "near k = (0.33, 1, −0.33)"}, "measured": ["Measured: band gap 3.0 eV.", "Measured: band gap 3.0 eV (monoclinic).", "Measured: optical gap 3.0 eV (monoclinic).", "Measured: optical gap 2.94 eV (with localised transitions between d levels at lower energies, at 5 K)."], "ground_state": {"method": "r²SCAN+rVV10", "program": "dft", "energy_above_hull_meV_per_atom": 0, "band_gap_eV": 1.88, "magnetic_order": "antiferromagnetic"}, "run_times": {"this_property": ["HSE06 single point with band energies (10 atoms, 36 k-points, bands at 3 k-points, spin-polarised): 67 s on 16 vCPUs (AMD EPYC)."]}}